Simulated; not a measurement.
{"formula": "Gd2SiO4(CO3)", "space_group": "P-1", "property": "band gap and magnetic moments under pressure", "method": {"name": "r²SCAN, from cells of slightly less and more volume with the shape and atoms relaxed, at 0 K", "program": "dft", "known_error": "In our tests of r²SCAN on nine mostly stiff crystals without moments, the gap's dE/d ln V was on average 1.0 eV from the measured one and its dE/dP 7 meV per GPa, though a soft crystal's error per GPa can be many times that, and those tests say nothing of a magnet's slopes."}, "notes": ["The remaining notes are on the crystal's structure and ground state.", "The gap in r²SCAN is typically 20 to 30% too narrow, by our tests.", "r²SCAN can choose the wrong magnetic order, or give one to a crystal that really has none."], "structure": {"cell": {"a": 6.538, "b": 6.629, "c": 6.749, "alpha": 95.47, "beta": 116.58, "gamma": 92.09}, "sites": [["Gd", "2i", 0.2382, 0.3371, 0.3061], ["Gd", "2i", 0.249, 0.0878, 0.7965], ["Si", "2i", 0.2391, 0.8444, 0.2619], ["C", "2i", 0.3076, 0.591, 0.7669], ["O", "2i", 0.0129, 0.254, 0.9291], ["O", "2i", 0.1607, 0.7182, 0.7512], ["O", "2i", 0.1675, 0.0168, 0.4096], ["O", "2i", 0.236, 0.4082, 0.6646], ["O", "2i", 0.3792, 0.6736, 0.4118], ["O", "2i", 0.3814, 0.9685, 0.1592], ["O", "2i", 0.4772, 0.3555, 0.1211]], "relaxed_in": "r²SCAN", "starting_structure": "a guess, made by putting other elements into another crystal's structure, and relaxing or resizing it with learned potentials"}, "values": {"gap_slope_with_pressure_meV_per_GPa": 58.8, "gap_slope_with_log_volume_eV": -6.9, "least_direct_gap_slope_with_log_volume_eV": -6.9, "log_moment_slope_with_log_volume": 0.01, "hydrostatic_bulk_modulus_GPa": 117}, "ground_state": {"method": "r²SCAN", "program": "dft", "energy_above_hull_meV_per_atom": 0, "band_gap_eV": 4.5, "magnetic_order": "antiferromagnetic"}, "notes_on_the_results": {"notes": ["With 2% less and more volume (steps of 0.02 in ln V), and the shape and atoms relaxed, in the same magnetic order, the pressure changes by +2.25 and −2.45 GPa, which is a bulk modulus of 117 GPa. Each 1% of volume changes a by 0.33%, b by 0.33% and c by 0.32%, and the angles too.", "The r²SCAN gap changes by +135 meV when squeezed and by −141 meV when stretched, so dE/d ln V is −6.90 eV and dE/dP is 58.8 meV per GPa.", "The least direct gap changes by +133 meV when squeezed and by −143 meV when stretched, so its dE/d ln V is −6.90 eV and its dE/dP is 58.8 meV per GPa.", "The integral of the spin density's size, which is 1.28 μB per atom, changes by −0.02% when squeezed and by +0.02% when stretched, so d ln m/d ln V is 0.01."]}, "run_times": {"this_property": ["r²SCAN relaxation in a fixed cell, 11 runs (22 atoms, 168 k-points, spin-polarised): from 2.7 min to 6.5 min (both of those: 5 steps) on 16 vCPUs (Intel Xeon), summing to 44 min.", "r²SCAN single point with band energies, 3 runs (22 atoms, 168 k-points, spin-polarised): from 72 s to 1.9 min (both of those: bands at 97 k-points) on 16 vCPUs (Intel Xeon), summing to 4.9 min.", "Together these used 13 vCPU-hours."]}}